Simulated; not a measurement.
{"formula": "ScGaSi", "space_group": "C2/m", "property": "orbital make-up of the electronic states", "method": {"name": "r²SCAN, with Löwdin's projections of the states", "program": "our DFT code", "known_error": "In our tests on 61 crystals, our DFT code and VASP agreed within 0.05 eV on a centre and 1 point on a share nine times in ten, but another choice of orbitals often changes a share by 10 to 60% of itself, and typically moves a centre by 0.1 eV, or by 0.3 for an early metal's d and 0.7 for a metal's p."}, "notes": ["Our DFT code projects the states on free atoms' orbitals, made orthogonal by Löwdin's method, and our own script averages over energy, so counts and shares are approximate.", "A shell's centre is the mean energy of the middle 80% of its filled states, over all its element's atoms, and its marks are the means around their 10% and 90% points. Its count includes its share of the bonds, so a formally empty shell has one too.", "Energies are from the Fermi level, and states are counted down to −17 eV. A shell may have gaps between its marks, so its centre is a mean and needn't be a level. Weight in a distant band can pull a mark far out, and the centre too.", "Densities of states are of both spins, and are converged to about 5%, except beside narrow peaks and in dips. Those at the Fermi level are averaged over about 0.1 eV, so beside a steep edge they take in its tail.", "The rest of the states lies in shells that aren't named, such as most elements' outer s, or in no orbital, as between the atoms. Most metals' empty p shells aren't projected on, so their neighbours' counts and shares take in part of that weight.", "The d shell of Sc is wide enough to take in part of the neighbours' states, so its weight in the filled states and at the Fermi level can be too high."], "structure": {"cell": {"a": 10.093, "b": 3.946, "c": 6.466, "beta": 127.92}, "sites": [["Sc", "4i", 0.0726, 0, 0.3281], ["Ga", "4i", 0.3447, 0, 0.9058], ["Si", "4i", 0.3519, 0, 0.3113]], "relaxed_in": "r²SCAN", "starting_structure": "a calculated one from the Alexandria database"}, "values": {"filled_shells": {"Sc 3d": {"electrons_per_atom": 2.0, "centre_eV": -2.2, "lower_mark_eV": -6.8, "upper_mark_eV": -0.4}, "Ga 4s": {"electrons_per_atom": 1.1, "centre_eV": -7.45, "lower_mark_eV": -11.1, "upper_mark_eV": -2.5}, "Ga 4p": {"electrons_per_atom": 2.3, "centre_eV": -4.28, "lower_mark_eV": -9.6, "upper_mark_eV": -1.1}, "Si 3p": {"electrons_per_atom": 2.9, "centre_eV": -4.17, "lower_mark_eV": -8.4, "upper_mark_eV": -1.6}}, "states_at_the_fermi_level_per_eV_per_atom": 0.28, "mean_states_per_eV_per_atom_in_ranges_from_the_fermi_level": {"−1.5 to 0 eV": 0.37, "−0.3 to 0 eV": 0.25, "0 to 0.3 eV": 0.34, "0 to 1.5 eV": 0.53}, "shares_at_the_fermi_level_percent": {"Sc 3d": 55, "Ga 4p": 22, "Si 3p": 11, "Ga 4s": 4, "the rest": 8}, "states_at_the_fermi_level_per_eV_per_atom_of_its_element": {"Sc 3d": 0.45, "Ga 4s": 0.032, "Ga 4p": 0.18, "Si 3p": 0.092}}, "ground_state": {"method": "r²SCAN", "program": "our DFT code", "energy_above_hull_meV_per_atom": 47, "magnetic_order": "none"}, "notes_on_the_results": {"notes": ["Within 1.5 eV of the Fermi level the density of states, per eV and atom and averaged over about 0.1 eV, is highest (0.63) at the upper end of that range. Within 1.5 eV of the Fermi level it is lowest (0.24) at −0.20 eV."]}, "run_times": {"this_property": ["Our DFT code, r²SCAN single point with density of states (6 atoms, 11×11×11 k-mesh, 20×20×20 k-mesh for the density of states): 39 s on 16 vCPUs (AMD EPYC)."]}}